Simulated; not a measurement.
{"material": "amorphous Ni₅₀B₃₀Ta₂₀", "nominal_atomic_percent": {"B": 30.0, "Ni": 50.0, "Ta": 20.0}, "how_its_cells_were_made": "The learned potential PET-MAD-S 1.6 cooled 6 melts of about 100 atoms (starting temperature 3900 to 4200 K) at 110 to 120 K/ps, with its pressure corrected to DFT's, to 45% of their starting temperature, and then to 300 K in a few ps. VASP, in r²SCAN at one k-point, without spin, then relaxed each glass's atoms and volume at 0 K. So fast a quench leaves more disorder than a real glass has, and the composition may really crystallise or unmix.", "cell": "Number 3 of 6. One cell's values scatter about the glass's.", "atoms_in_the_cell": {"B": 30, "Ni": 50, "Ta": 20}, "structure": {"method": "A learned potential's quench, relaxed in r²SCAN by VASP.", "cubic_cell_side_angstrom": 10.173, "positions_angstrom": {"B": [[1.65, 2.02, 7.52], [3.03, 0.42, 0.48], [2.56, 2.11, 4.02], [2.21, 6.12, 1.11], [7.46, 8.41, 7.4], [5.82, 0.75, 2.86], [0.77, 9.21, 5.88], [10.06, 9.65, 2.65], [4.46, 5.24, 4.29], [2.62, 7.12, 7.52], [1.6, 1.52, 0.9], [8.07, 2.42, 0.71], [0.62, 8.12, 2.78], [9.11, 7.46, 7.66], [5.95, 1.52, 7.34], [5.96, 5.11, 8.36], [4.54, 4.1, 8.76], [5.51, 7.27, 9.62], [9.8, 4.68, 2.07], [0.36, 5.11, 8.6], [5.12, 9.36, 3.37], [8.76, 1.05, 6.08], [9.06, 5.74, 7.95], [5.53, 6.34, 5.27], [3.94, 8.11, 6.94], [6.67, 6.8, 0.7], [6.75, 9.38, 2.71], [4.95, 1.44, 6.03], [5.82, 0.53, 8.91], [0.63, 4.06, 5.49]], "Ni": [[2.49, 4.39, 4.78], [3.24, 2.4, 5.93], [7.02, 5.32, 1.91], [3.7, 6.15, 6.0], [1.87, 6.6, 9.22], [0.36, 6.47, 1.83], [8.98, 9.0, 6.33], [4.19, 6.18, 8.45], [7.48, 4.76, 7.29], [4.63, 8.37, 5.08], [2.26, 7.95, 5.67], [5.2, 9.81, 7.12], [8.28, 8.59, 3.81], [4.39, 5.04, 2.25], [1.4, 2.81, 9.46], [0.1, 7.74, 4.6], [5.05, 0.77, 0.61], [6.5, 4.77, 4.24], [7.44, 0.52, 0.23], [8.78, 4.54, 5.27], [5.87, 8.65, 1.04], [0.81, 1.52, 2.92], [3.26, 1.47, 2.18], [0.16, 0.65, 7.24], [10.01, 0.43, 0.87], [3.96, 6.98, 0.86], [7.67, 0.5, 7.68], [1.59, 0.43, 9.19], [0.5, 5.22, 3.86], [1.05, 8.49, 7.83], [3.07, 4.8, 10.11], [6.45, 2.25, 4.25], [4.15, 2.99, 0.48], [7.38, 2.55, 6.41], [5.59, 5.19, 0.09], [9.04, 2.33, 4.64], [5.81, 7.26, 7.12], [4.3, 3.23, 3.83], [4.28, 0.79, 4.31], [9.79, 6.95, 9.57], [3.68, 9.17, 1.91], [9.86, 0.13, 4.6], [7.45, 6.71, 8.86], [9.17, 1.84, 9.27], [8.58, 6.2, 3.29], [1.02, 2.09, 5.43], [0.73, 4.84, 0.3], [9.98, 2.84, 1.21], [6.55, 8.9, 9.02], [8.36, 3.66, 2.86]], "Ta": [[8.41, 4.65, 10.09], [2.07, 3.8, 2.24], [7.82, 6.81, 5.59], [9.23, 9.37, 9.07], [8.52, 8.17, 1.39], [6.09, 2.97, 1.87], [6.77, 10.1, 5.1], [2.4, 4.31, 7.59], [2.59, 6.76, 3.38], [3.86, 1.81, 8.5], [2.05, 9.71, 3.78], [0.62, 6.17, 6.5], [2.73, 0.05, 6.65], [6.57, 2.8, 9.09], [8.26, 1.0, 2.63], [1.49, 8.56, 0.74], [9.66, 3.34, 7.4], [5.16, 3.95, 6.42], [5.89, 7.18, 3.09], [3.78, 8.87, 9.18]]}}, "density": {"method": "The volume that VASP's r²SCAN gave after the learned potential's quench.", "known_error": "Against 31 measured amorphous metals it was 3% high on average, and its root-mean-square error in a change was 9%.", "g_per_cm3": 10.8}, "resistivity": {"method": "Calculated by the Kubo–Greenwood formula, in r²SCAN without spin, by our plane-wave PAW DFT code, at 500 eV on a shifted 3×3×3 mesh. The formula's delta function is broadened to a half-width of 0.1 eV at 1/e of its height. The conductivity is averaged over the axes. The structure is VASP's relaxed one, with no thermal motion, so the temperature enters only by the Fermi function. Spin–orbit coupling, localisation beyond the cell, and a real sample's impurities, voids and surfaces are left out.", "known_error": "It narrowly missed our bar on 93 measured amorphous metals with under 40% of Mn, Fe and Co. It was about 10% low on average, and the root-mean-square error of the logarithm was 26% (32% among films), against 53% for one constant. By a split made afterwards, the 71 that are based on transition metals give 21% against 28%, with 83% of clearly different pairs in the right order, where our bar is 85%. All ten that measure over 300 µΩ cm came out at 0.4 to 0.7 of that. Only one of the 93 held nitrogen, and none was a boride or phosphide of an early transition metal.", "at_300_k_microohm_cm": 176.0, "at_other_broadenings_microohm_cm": {"0.05 eV": 179.0, "0.2 eV": 172.0, "0.4 eV": 172.0}, "notes_on_the_results": {"cautions": ["Among the checked alloys that were calculated at 100 to 200 µΩ cm, one constant did as well as this method (22%), so a small difference from another such alloy may not be real."]}}, "density_of_states": {"method": "Our sums over the same levels, in r²SCAN without spin, by our plane-wave PAW DFT code, each broadened by exp(−x²/s²) with s = 0.15 eV, and counting both spins.", "known_error": "It wasn't checked against measurements. A measured Sommerfeld coefficient is larger than the bare one, by the electrons' coupling to vibrations and spins.", "at_the_fermi_level_per_ev_and_atom": 0.57}, "run_times": ["r²SCAN ground state and Kubo–Greenwood sums in our DFT code (100 atoms): 170 s on 16 vCPUs (AMD EPYC)."]}